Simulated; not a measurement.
{"formula": "Mn3Sn", "space_group": "P6_3/mmc", "property": "dilute substitutional solute", "of": {"solute": "Si"}, "method": {"name": "r²SCAN supercell, relaxed in a fixed cell and corrected for its strain", "program": "dft", "known_error": "In pure non-magnetic metals, plain r²SCAN missed 22 measured heats of solution by 0.13 eV on average and up to 0.5, 32 changes of volume by 0.6 Å³ and up to 3.8, with transition metals' the worst, and 18 bindings with a vacancy by 0.07 eV and up to 0.2, and all three heats at saturation were 0.3 to 0.7 eV too high; no compound was checked; no magnet was checked in this functional."}, "notes": ["One atom of Si took the place of one of Sn or Mn in an antiferromagnetic supercell of 64 atoms that repeats every 10.9 Å, and the atoms were relaxed in the fixed cell. Each of six unlike sites was calculated.", "No site between the atoms was calculated. Each relaxation kept its starting symmetry, so a lower form with less would have been missed. Zero-point motion and the entropy of vibrations are left out.", "The values leave out spin–orbit coupling.", "The remaining notes are on the crystal's structure and ground state.", "A real form can lie above another if it is made at high pressure or temperature. DFT can also misrank two forms, as r²SCAN puts rutile above anatase, and hcp Co above bcc.", "r²SCAN can give a metal moments that are too large, or that the real one lacks, and can choose the wrong order.", "r²SCAN's large moments on Mn made several metals' volumes over 5% too large in our tests."], "caution": "The crystal's structure or ground state is in some doubt; see the notes after the results.", "values": {"replaces": "Sn", "heat_of_solution_from_its_element_eV": -0.25, "chemical_potential_of_the_replaced_atom_for_that_heat_from_its_element_eV": -0.16, "heat_of_solution_at_saturation_eV": 0.89, "change_of_volume_Å3_per_solute_atom": -12.5}, "structure": {"cell": {"a": 5.744, "c": 4.621}, "sites": [["Mn", "6h", 0.8381, 0.6762, 0.25], ["Sn", "2c", "1/3", "2/3", 0.25]], "relaxed_in": "r²SCAN", "starting_structure": "a measured one from the Crystallography Open Database"}, "ground_state": {"method": "r²SCAN", "program": "dft", "energy_above_hull_meV_per_atom": 17, "magnetic_order": "antiferromagnetic"}, "notes_on_the_results": {"notes": ["Its heat of solution on Sn is −0.25 eV, counted from Si (space group Fd-3m), so dissolving it gives off heat. That is for the growth of the host that favours the solute most, with a chemical potential, counted from the element at 0 K, of −0.16 eV for Sn, in equilibrium with elemental Mn. It would be −0.21 eV on Sn, 0.45 eV on Mn, 0.46 eV on Mn, 0.61 eV on Mn and 0.62 eV on Mn, in the growth that favours each. At saturation the heat on Sn is 0.89 eV, with chemical potentials, counted from the elements at 0 K, of −1.13 eV for Si and −0.15 eV for Sn, in equilibrium with solid Mn₃Si from our own calculations. The higher that is, the less dissolves.", "Relaxing moves the nearest atoms: 12 Mn by 0.09 Å inwards on average. By the cell's stress and the host's bulk modulus, each atom of Si would shrink the crystal by 12.5 Å³, or 75% of a mean atom's volume. For the fixed cell's strain, 0.02 eV has been taken off its energy there. For so large a misfit, larger cells changed the heats by up to 0.2 eV in our tests. The Si has next to no moment.", "The remaining notes are on the crystal's structure and ground state.", "The crystal lies 17 meV per atom above another structure of this formula, one built by analogy with a form of Ni₃Sn, in space group Pm-3m.", "A non-collinear magnetic order, of which none was calculated, is likely to be lower.", "In its magnetic order, a distortion strains the crystal by up to 0.4% and shifts atoms by up to 0.04 Å, which is averaged out in the structure that is given."]}, "run_times": {"this_property": ["Choice of a supercell: 2 s on 16 vCPUs (Intel Xeon).", "r²SCAN single point, 8 runs (spin-polarised): from 65 s (16 atoms, 756 k-points) to 10 min (64 atoms, 189 k-points) on 16 vCPUs (AMD EPYC), summing to 42 min.", "r²SCAN single point (64 atoms, 189 k-points, spin-polarised): 11 min on 32 vCPUs (Intel Xeon).", "r²SCAN relaxation in a fixed cell, 12 runs (64 atoms, 16 k-points, spin-polarised): from 79 s (4 steps) to 3.3 min (8 steps) on 16 vCPUs (AMD EPYC), summing to 27 min.", "Together these used 24 vCPU-hours.", "Its runs, timed or not, include those on the perfect crystal, but not any shared ones behind its elements' energies and its competing phases."]}}